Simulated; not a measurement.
{"formula": "C13H20Cl2N2Ru", "space_group": "Cc", "property": "refractive index and optical absorption", "method": {"name": "r²SCAN+rVV10 by independent particles, moved to HSE06's gap, without excitons, local fields, phonons or spin–orbit coupling", "program": "dft", "known_error": "In our tests on three crystals of molecules or rare-gas atoms the refractive index was 6 to 9% too high, partly because their relaxed cells are denser than the measured ones."}, "notes": ["If this gap lies between the filled and the empty d levels of Ru, excitations within that shell can absorb light far below it.", "The onsets rest on HSE06's gap, which is too narrow in such crystals, and leave out excitons, which lower a real edge and so take back much of that error, or reverse it. In our two tests, that gap lay 0.3 and 0.4 eV above the measured edge of absorption.", "Coordinates of k are in the reciprocal axes of the conventional cell.", "The remaining notes are on the crystal's structure and ground state.", "In a crystal of molecules, the gap in r²SCAN+rVV10 was typically 35 to 45% narrower than by G₀W₀ in our tests."], "structure": {"cell": {"a": 11.863, "b": 10.876, "c": 11.099, "beta": 93.6}, "sites": [["N", "4a", -0.0032, 0.0866, -0.0082], ["N", "4a", 0.0164, 0.1036, 0.5543], ["H", "4a", 0.0743, 0.1774, 0.1486], ["H", "4a", 0.0988, 0.0621, 0.7269], ["H", "4a", 0.1123, 0.3977, 0.1582], ["H", "4a", 0.118, 0.3335, 0.0119], ["H", "4a", 0.106, 0.4621, 0.4161], ["H", "4a", 0.2048, 0.4707, 0.7545], ["H", "4a", 0.19, 0.2522, 0.431], ["H", "4a", 0.2122, 0.0103, 0.9442], ["H", "4a", 0.2365, 0.1963, 0.583], ["H", "4a", 0.2414, 0.1538, 0.8772], ["H", "4a", 0.2878, 0.3368, 0.7397], ["H", "4a", 0.3273, 0.4759, 0.6715], ["H", "4a", 0.2948, 0.2987, 0.0292], ["H", "4a", 0.3327, 0.0274, 0.86], ["H", "4a", 0.34, 0.2458, 0.1824], ["H", "4a", 0.4286, 0.0365, 0.2005], ["H", "4a", 0.4203, 0.1695, 0.6043], ["H", "4a", 0.4248, 0.1038, 0.4585], ["H", "4a", 0.4398, 0.4357, 0.879], ["H", "4a", 0.4838, 0.3424, 0.4327], ["Ru", "4a", 0.0159, 0.3032, 0.5575], ["C", "4a", 0.0505, 0.0923, 0.1047], ["C", "4a", 0.0619, 0.0265, 0.643], ["C", "4a", 0.0827, 0.4082, 0.0637], ["C", "4a", 0.1169, 0.4696, 0.5137], ["C", "4a", 0.1918, 0.3869, 0.5764], ["C", "4a", 0.1952, 0.2675, 0.5278], ["C", "4a", 0.255, 0.4188, 0.6933], ["C", "4a", 0.2797, 0.0738, 0.9224], ["C", "4a", 0.3367, 0.2292, 0.0859], ["C", "4a", 0.3418, 0.1089, 0.0391], ["C", "4a", 0.4178, 0.0283, 0.1029], ["C", "4a", 0.4541, 0.0933, 0.5531], ["C", "4a", 0.478, 0.4676, 0.9638], ["Cl", "4a", 0.0417, 0.2851, 0.7762], ["Cl", "4a", 0.4894, 0.2107, 0.8413]], "relaxed_in": "r²SCAN+rVV10", "starting_structure": "a measured one from the Crystallography Open Database"}, "values": {"refractive_index_at_long_wavelengths": 1.77, "electronic_permittivity": 3.14, "refractive_index_at_589_nm": 1.81, "refractive_index_at_589_nm_by_polarisation": {"at 34° from c": 1.78, "at 38° from a": 1.82, "along b": 1.82}, "birefringence_at_long_wavelengths": 0.042, "birefringence_at_589_nm": 0.041, "abbe_number": 33, "onset_of_direct_absorption_at_1_per_μm_eV": 4.66, "onset_above_band_gap_eV": 0.67, "onset_of_direct_absorption_at_10_per_μm_eV": 5.56, "direct_absorption_at_589_nm_per_μm": 0, "efficiency_of_an_ideal_solar_cell_0.5_μm_thick_by_direct_absorption_percent": 0.0}, "ground_state": {"method": "r²SCAN+rVV10", "program": "dft", "energy_above_hull_meV_per_atom": 188, "magnetic_order": "none"}, "notes_on_the_results": {"notes": ["Every transition is moved up by 1.35 eV, which makes the least direct gap 4.00 eV, as in HSE06. That is also its band gap.", "The transition across r²SCAN+rVV10's least direct gap, at the zone-boundary point k = (0.5, 0.5, 0), is forbidden or nearly so: its Kane energy 2|p|²/m is under 0.01 eV. The first transition at that point whose mean Kane energy is 1 eV or more lies 2.06 eV higher.", "Direct absorption that is under 1 per μm, but can still matter in a thick piece, begins at the least direct gap of 4.00 eV.", "Some polarisation reaches 1 per μm at 4.58 eV, and at 5.09 eV all of them do, a spread of 0.51 eV. The first polarisation lies along b and the last along b, 0° apart. In between, the strongest absorption falls back to 0.98 per μm, at 4.98 eV.", "Up to 11 eV, the mean ε₂, smoothed by 0.1 eV, has peaks of 6.2 at 6.6 eV, 3.4 at 7.4 eV and 2.2 at 10.4 eV.", "The remaining notes are on the crystal's structure and ground state.", "Its volume ends 6% smaller than in the measured structure from which it began. The calculation leaves out thermal and zero-point expansion."]}, "run_times": {"this_property": ["HSE06 single point with band energies (76 atoms, 16 k-points, bands at 3 k-points): 69 s on 32 vCPUs (Intel Xeon).", "r²SCAN+rVV10 single point with independent-particle optics (76 atoms, 30 k-points, 299 bands, k·p interpolation between the k-points): 2.1 min on 16 vCPUs (Intel Xeon).", "r²SCAN+rVV10 single point with independent-particle optics (76 atoms, 30 k-points, 1 k-point for the optics, 115 empty bands): 2.1 min on 16 vCPUs (Intel Xeon).", "Together these used 1.7 vCPU-hours."]}}